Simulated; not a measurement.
{"formula": "Y2BiO5", "space_group": "P2_1/c", "property": "Bader charges", "method": {"name": "r²SCAN, with Bader's analysis of the density", "program": "our DFT code", "known_error": "In our tests on over 100 crystals, our DFT code's and VASP's mean charges of an element differed by 0.01 e in the median, and by about 0.3 e at most, in perchlorates, where our DFT code's match a calculation with all the electrons."}, "notes": ["Sites are numbered by element in the order of the structure's list, and are given only where an element's atoms differ by 0.05 e or more.", "A Bader charge is not an oxidation state: in a salt it's usually smaller, and in an alloy it also counts how the atoms share the space.", "Our own script averages the atoms' charges, and gives any maximum of the density on a bond between two like atoms of a non-metal or metalloid to those atoms.", "Electrons between the atoms, as in an electride, count as an atom's unless the density has a maximum there.", "The values leave out spin–orbit coupling."], "caution": "The crystal's structure or ground state is in some doubt; see the notes after the results.", "structure": {"cell": {"a": 9.365, "b": 7.313, "c": 6.683, "beta": 106.54}, "sites": [["Y", "4e", 0.0065, 0.1253, 0.2402], ["Y", "4e", 0.3408, 0.1295, 0.0418], ["Bi", "4e", 0.3313, 0.6189, 0.0568], ["O", "4e", 0.099, 0.127, 0.9463], ["O", "4e", 0.0993, 0.6202, 0.9709], ["O", "4e", 0.283, 0.6403, 0.3597], ["O", "4e", 0.2834, 0.1109, 0.3468], ["O", "4e", 0.4794, 0.1203, 0.7681]], "relaxed_in": "r²SCAN", "starting_structure": "a calculated one from the Alexandria database"}, "values": {"mean_charges_e": {"Y": 2.25, "Bi": 2.11, "O": -1.32}, "charges_of_unlike_sites_e": {"Y1": 2.28, "Y2": 2.22, "O1": -1.42, "O2": -1.32, "O3": -1.26, "O4": -1.33, "O5": -1.28}, "mean_basin_volumes_Å3": {"Y": 12.4, "Bi": 16.2, "O": 13.7}}, "ground_state": {"method": "r²SCAN", "program": "our DFT code", "energy_above_hull_meV_per_atom": 101, "magnetic_order": "none"}, "notes_on_the_results": {"notes": ["The remaining notes are on the crystal's structure and ground state.", "The ground state's bands, in r²SCAN, touch or overlap only slightly, and that functional can close a real gap."]}, "run_times": {"this_property": ["Our DFT code, r²SCAN single point with Bader charges (32 atoms, 90 k-points): 19 s on 16 vCPUs (AMD EPYC)."]}}